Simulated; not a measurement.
{"series": "Ions by the loss of X from MgX2, in the gas", "what_changes": "the ligand X", "about": "These values are gathered from the members' own records, and the series may have further members that aren't given here. A pair of members is compared in the methods that have both. The methods disagree on it if two put it in opposite orders, each by more than any stated margin, and it's otherwise too close to tell if one is within that margin. Signs are counted likewise. A percentage is null where the mean size is within the margin. Agreement between methods doesn't show that they're right.", "quantities": [{"quantity": "the threshold at 0 K of dissociative attachment, with the electron on what is lost, in eV", "methods_and_checks": ["A threshold is the least energy that an electron has to bring for the parts at rest, with no barrier or resonance calculated, and a negative one means that the step gives out energy. Single points in PySCF, in a triple-zeta basis with diffuse functions (quadruple zeta for CCSD(T)), on ωB97X-D3(BJ) structures, with a shared spin–orbit shift and, unless the value is vertical, zero-point energy. A member may never have been made. Each ion has the lowest form that any start reached. Other isomers weren't searched for, and may lie lower. Thresholds of attachment aren't checked against measurements."], "members": [{"member": "e⁻ + MgCp2 → MgCp + Cp⁻ (X = Cp)", "ωB97M-V": 1.74, "PBE0-D3(BJ)": 1.59, "r²SCAN-D4": 1.62, "B2GP-PLYP-D3(BJ)": 1.64, "CCSD(T)": 1.71}, {"member": "e⁻ + Mg(EtCp)2 → Mg(EtCp) + EtCp⁻ (X = EtCp, ethylcyclopentadienyl)", "ωB97M-V": 1.85, "PBE0-D3(BJ)": 1.68, "r²SCAN-D4": 1.66, "B2GP-PLYP-D3(BJ)": 1.72}, {"member": "e⁻ + Mg(allyl)2 → Mg(allyl) + allyl⁻ (X = allyl, allyl)", "ωB97M-V": 1.81, "PBE0-D3(BJ)": 1.67, "r²SCAN-D4": 1.67, "B2GP-PLYP-D3(BJ)": 1.72, "CCSD(T)": 1.76}, {"member": "e⁻ + MgH2 → MgH + H⁻ (X = H)", "ωB97M-V": 2.3, "PBE0-D3(BJ)": 2.2, "r²SCAN-D4": 2.16, "B2GP-PLYP-D3(BJ)": 2.36, "CCSD(T)": 2.27}, {"member": "e⁻ + MgMe2 → MgMe + CH3⁻ (X = Me)", "ωB97M-V": 2.76, "PBE0-D3(BJ)": 2.63, "r²SCAN-D4": 2.57, "B2GP-PLYP-D3(BJ)": 2.69, "CCSD(T)": 2.7}, {"member": "e⁻ + MgEt2 → MgEt + C2H5⁻ (X = Et)", "ωB97M-V": 2.64, "PBE0-D3(BJ)": 2.54, "r²SCAN-D4": 2.46, "B2GP-PLYP-D3(BJ)": 2.6, "CCSD(T)": 2.62}, {"member": "e⁻ + Mg(iPr)2 → Mg(iPr) + iPr⁻ (X = iPr, isopropyl)", "ωB97M-V": 2.39, "PBE0-D3(BJ)": 2.25, "r²SCAN-D4": 2.14, "B2GP-PLYP-D3(BJ)": 2.34, "CCSD(T)": 2.38}, {"member": "e⁻ + Mg(tBu)2 → Mg(tBu) + tBu⁻ (X = tBu, tert-butyl)", "ωB97M-V": 2.1, "PBE0-D3(BJ)": 1.94, "r²SCAN-D4": 1.8, "B2GP-PLYP-D3(BJ)": 2.04}, {"member": "e⁻ + Mg(CF3)2 → Mg(CF3) + CF3⁻ (X = CF3, trifluoromethyl)", "ωB97M-V": 1.04, "PBE0-D3(BJ)": 1.03, "r²SCAN-D4": 0.95, "B2GP-PLYP-D3(BJ)": 1.02}, {"member": "e⁻ + Mg(vinyl)2 → Mg(vinyl) + C2H3⁻ (X = vinyl, vinyl)", "ωB97M-V": 2.45, "PBE0-D3(BJ)": 2.36, "r²SCAN-D4": 2.3, "B2GP-PLYP-D3(BJ)": 2.44, "CCSD(T)": 2.45}, {"member": "e⁻ + MgPh2 → MgPh + Ph⁻ (X = Ph)", "ωB97M-V": 2.03, "PBE0-D3(BJ)": 1.96, "r²SCAN-D4": 1.9, "B2GP-PLYP-D3(BJ)": 2.03}, {"member": "e⁻ + Mg(SiH3)2 → Mg(SiH3) + SiH3⁻ (X = SiH3, silyl)", "ωB97M-V": 1.11, "PBE0-D3(BJ)": 1.09, "r²SCAN-D4": 1.04, "B2GP-PLYP-D3(BJ)": 1.19, "CCSD(T)": 1.17}, {"member": "e⁻ + Mg(SiMe3)2 → Mg(SiMe3) + SiMe3⁻ (X = SiMe3, trimethylsilyl)", "ωB97M-V": 1.45, "PBE0-D3(BJ)": 1.45, "r²SCAN-D4": 1.37, "B2GP-PLYP-D3(BJ)": 1.47}, {"member": "e⁻ + MgF2 → MgF + F⁻ (X = F)", "ωB97M-V": 2.66, "PBE0-D3(BJ)": 2.51, "r²SCAN-D4": 2.57, "B2GP-PLYP-D3(BJ)": 2.57, "CCSD(T)": 2.7}, {"member": "e⁻ + MgBr2 → MgBr + Br⁻ (X = Br)", "ωB97M-V": 0.86, "PBE0-D3(BJ)": 0.74, "r²SCAN-D4": 0.75, "B2GP-PLYP-D3(BJ)": 0.8, "CCSD(T)": 0.84}, {"member": "e⁻ + MgI2 → MgI + I⁻ (X = I)", "ωB97M-V": 0.44, "PBE0-D3(BJ)": 0.34, "r²SCAN-D4": 0.34, "B2GP-PLYP-D3(BJ)": 0.41, "CCSD(T)": 0.42}, {"member": "e⁻ + Mg(NCO)2 → Mg(NCO) + NCO⁻ (X = NCO, isocyanato)", "ωB97M-V": 1.3, "PBE0-D3(BJ)": 1.18, "r²SCAN-D4": 1.22, "B2GP-PLYP-D3(BJ)": 1.22, "CCSD(T)": 1.24}, {"member": "e⁻ + Mg(NH2)2 → Mg(NH2) + NH2⁻ (X = NH2, amido)", "ωB97M-V": 3.01, "PBE0-D3(BJ)": 2.84, "r²SCAN-D4": 2.81, "B2GP-PLYP-D3(BJ)": 2.9, "CCSD(T)": 2.91}, {"member": "e⁻ + Mg(NHMe)2 → Mg(NHMe) + NHMe⁻ (X = NHMe, methylamido)", "ωB97M-V": 2.84, "PBE0-D3(BJ)": 2.67, "r²SCAN-D4": 2.62, "B2GP-PLYP-D3(BJ)": 2.77, "CCSD(T)": 2.8}, {"member": "e⁻ + Mg(NMe2)2 → Mg(NMe2) + NMe2⁻ (X = NMe2, dimethylamido)", "ωB97M-V": 2.44, "PBE0-D3(BJ)": 2.23, "r²SCAN-D4": 2.14, "B2GP-PLYP-D3(BJ)": 2.38, "CCSD(T)": 2.45}, {"member": "e⁻ + Mg(NEtMe)2 → Mg(NEtMe) + NEtMe⁻ (X = NEtMe, ethylmethylamido)", "ωB97M-V": 2.48, "PBE0-D3(BJ)": 2.29, "r²SCAN-D4": 2.21, "B2GP-PLYP-D3(BJ)": 2.4}, {"member": "e⁻ + Mg(OH)2 → Mg(OH) + OH⁻ (X = OH, hydroxo)", "ωB97M-V": 3.0, "PBE0-D3(BJ)": 2.83, "r²SCAN-D4": 2.85, "B2GP-PLYP-D3(BJ)": 2.89, "CCSD(T)": 2.96}, {"member": "e⁻ + Mg(OMe)2 → Mg(OMe) + OCH3⁻ (X = OMe, methoxo)", "ωB97M-V": 2.6, "PBE0-D3(BJ)": 2.37, "r²SCAN-D4": 2.36, "B2GP-PLYP-D3(BJ)": 2.54, "CCSD(T)": 2.63}, {"member": "e⁻ + Mg(OEt)2 → Mg(OEt) + OEt⁻ (X = OEt, ethoxo)", "ωB97M-V": 2.48, "PBE0-D3(BJ)": 2.25, "r²SCAN-D4": 2.23, "B2GP-PLYP-D3(BJ)": 2.41, "CCSD(T)": 2.5}, {"member": "e⁻ + Mg(OiPr)2 → Mg(OiPr) + OiPr⁻ (X = OiPr, isopropoxo)", "ωB97M-V": 2.4, "PBE0-D3(BJ)": 2.19, "r²SCAN-D4": 2.15, "B2GP-PLYP-D3(BJ)": 2.33}, {"member": "e⁻ + Mg(SH)2 → Mg(SH) + SH⁻ (X = SH, sulfanyl)", "ωB97M-V": 1.35, "PBE0-D3(BJ)": 1.25, "r²SCAN-D4": 1.24, "B2GP-PLYP-D3(BJ)": 1.3, "CCSD(T)": 1.33}, {"member": "e⁻ + Mg(SMe)2 → Mg(SMe) + SMe⁻ (X = SMe, methanethiolato)", "ωB97M-V": 1.44, "PBE0-D3(BJ)": 1.35, "r²SCAN-D4": 1.34, "B2GP-PLYP-D3(BJ)": 1.41, "CCSD(T)": 1.43}, {"member": "e⁻ + Mg(O2CH)2 → Mg(O2CH) + O2CH⁻ (X = O2CH, formato)", "ωB97M-V": 2.23, "PBE0-D3(BJ)": 2.02, "r²SCAN-D4": 2.07, "B2GP-PLYP-D3(BJ)": 2.14, "CCSD(T)": 2.23}, {"member": "e⁻ + Mg(OAc)2 → Mg(OAc) + OAc⁻ (X = OAc, acetato)", "ωB97M-V": 2.45, "PBE0-D3(BJ)": 2.26, "r²SCAN-D4": 2.3, "B2GP-PLYP-D3(BJ)": 2.37, "CCSD(T)": 2.44}, {"member": "e⁻ + Mg(thd)2 → Mg(thd) + thd⁻ (X = thd, 2,2,6,6-tetramethyl-3,5-heptanedionato)", "ωB97M-V": 2.79, "PBE0-D3(BJ)": 2.59, "r²SCAN-D4": 2.59, "B2GP-PLYP-D3(BJ)": 2.76}, {"member": "e⁻ + Mg(iPr-amd)2 → Mg(iPr-amd) + iPr-amd⁻ (X = iPr-amd, N,N'-diisopropylacetamidinato)", "ωB97M-V": 2.79, "PBE0-D3(BJ)": 2.64, "r²SCAN-D4": 2.56, "B2GP-PLYP-D3(BJ)": 2.76}], "agreement": {"margin": 0.05, "all methods": {"on_each_member's_sign": {"agree": 31, "disagree": 0}, "on_each_pair's_order": {"agree": 417, "disagree": 2, "too_close_to_tell": 46}}, "PBE0-D3(BJ) against ωB97M-V": {"on_each_member's_sign": {"agree": 31, "disagree": 0}, "on_each_pair's_order": {"agree": 428, "disagree": 0, "too_close_to_tell": 37}, "mean_difference": -0.138, "mean_absolute_difference_as_percent_of_the_mean_size": 6.6, "mean_absolute_difference_in_changes_between_members_as_percent_of_their_mean_size": 9.0}, "r²SCAN-D4 against ωB97M-V": {"on_each_member's_sign": {"agree": 31, "disagree": 0}, "on_each_pair's_order": {"agree": 427, "disagree": 1, "too_close_to_tell": 37}, "mean_difference": -0.169, "mean_absolute_difference_as_percent_of_the_mean_size": 8.0, "mean_absolute_difference_in_changes_between_members_as_percent_of_their_mean_size": 10.3}, "B2GP-PLYP-D3(BJ) against ωB97M-V": {"on_each_member's_sign": {"agree": 31, "disagree": 0}, "on_each_pair's_order": {"agree": 429, "disagree": 0, "too_close_to_tell": 36}, "mean_difference": -0.0519, "mean_absolute_difference_as_percent_of_the_mean_size": 3.0, "mean_absolute_difference_in_changes_between_members_as_percent_of_their_mean_size": 6.6}, "CCSD(T) against ωB97M-V": {"on_each_member's_sign": {"agree": 22, "disagree": 0}, "on_each_pair's_order": {"agree": 217, "disagree": 0, "too_close_to_tell": 14}, "mean_difference": -0.0164, "mean_absolute_difference_as_percent_of_the_mean_size": 1.5, "mean_absolute_difference_in_changes_between_members_as_percent_of_their_mean_size": 5.0}}}, {"quantity": "the threshold at 0 K of dissociative ionisation, in eV", "methods_and_checks": ["A threshold is the least energy that an electron has to bring for the parts at rest, with no barrier or resonance calculated, and a negative one means that the step gives out energy. Single points in PySCF, in a triple-zeta basis with diffuse functions (quadruple zeta for CCSD(T)), on ωB97X-D3(BJ) structures, with a shared spin–orbit shift and, unless the value is vertical, zero-point energy. A member may never have been made. Each ion has the lowest form that any start reached. Other isomers weren't searched for, and may lie lower. The check that follows covers only the members that are marked as within it. On 16 measured thresholds of dissociative ionisation (of halomethanes, three hydrides and three carbonyls), ωB97M-V is off by a mean of 0.25 eV (2.1%), which passes the limit of 3% that was set beforehand, as do its trends."], "members": [{"member": "e⁻ + MgCp2 → MgCp⁺ + Cp + 2 e⁻ (X = Cp)", "ωB97M-V": 9.96, "PBE0-D3(BJ)": 9.95, "r²SCAN-D4": 9.93, "B2GP-PLYP-D3(BJ)": 10.06, "CCSD(T)": 10.1}, {"member": "e⁻ + Mg(EtCp)2 → Mg(EtCp)⁺ + EtCp + 2 e⁻ (X = EtCp, ethylcyclopentadienyl)", "ωB97M-V": 9.79, "PBE0-D3(BJ)": 9.73, "r²SCAN-D4": 9.68, "B2GP-PLYP-D3(BJ)": 9.89}, {"member": "e⁻ + Mg(allyl)2 → Mg(allyl)⁺ + allyl + 2 e⁻ (X = allyl, allyl)", "note": "The methods disagree on the form of Mg(allyl)⁺: another is lower in B2GP-PLYP-D3(BJ), by up to 0.12 eV.", "ωB97M-V": 8.82, "PBE0-D3(BJ)": 8.81, "r²SCAN-D4": 8.78, "B2GP-PLYP-D3(BJ)": 8.84, "CCSD(T)": 8.87}, {"member": "e⁻ + MgH2 → MgH⁺ + H + 2 e⁻ (X = H)", "ωB97M-V": 9.92, "PBE0-D3(BJ)": 9.86, "r²SCAN-D4": 9.93, "B2GP-PLYP-D3(BJ)": 9.84, "CCSD(T)": 9.91}, {"member": "e⁻ + MgMe2 → MgMe⁺ + CH3 + 2 e⁻ (X = Me)", "ωB97M-V": 9.34, "PBE0-D3(BJ)": 9.26, "r²SCAN-D4": 9.17, "B2GP-PLYP-D3(BJ)": 9.23, "CCSD(T)": 9.33}, {"member": "e⁻ + MgEt2 → MgEt⁺ + C2H5 + 2 e⁻ (X = Et)", "ωB97M-V": 8.77, "PBE0-D3(BJ)": 8.66, "r²SCAN-D4": 8.56, "B2GP-PLYP-D3(BJ)": 8.66, "CCSD(T)": 8.79}, {"member": "e⁻ + Mg(iPr)2 → Mg(iPr)⁺ + iPr + 2 e⁻ (X = iPr, isopropyl)", "ωB97M-V": 8.37, "PBE0-D3(BJ)": 8.22, "r²SCAN-D4": 8.11, "B2GP-PLYP-D3(BJ)": 8.25, "CCSD(T)": 8.41}, {"member": "e⁻ + Mg(tBu)2 → Mg(tBu)⁺ + tBu + 2 e⁻ (X = tBu, tert-butyl)", "ωB97M-V": 8.16, "PBE0-D3(BJ)": 7.97, "r²SCAN-D4": 7.86, "B2GP-PLYP-D3(BJ)": 8.06}, {"member": "e⁻ + Mg(CF3)2 → Mg(CF3)⁺ + CF3 + 2 e⁻ (X = CF3, trifluoromethyl)", "ωB97M-V": 10.33, "PBE0-D3(BJ)": 10.08, "r²SCAN-D4": 10.01, "B2GP-PLYP-D3(BJ)": 10.24}, {"member": "e⁻ + Mg(vinyl)2 → Mg(vinyl)⁺ + C2H3 + 2 e⁻ (X = vinyl, vinyl)", "ωB97M-V": 9.76, "PBE0-D3(BJ)": 9.66, "r²SCAN-D4": 9.56, "B2GP-PLYP-D3(BJ)": 9.73, "CCSD(T)": 9.8}, {"member": "e⁻ + MgPh2 → MgPh⁺ + Ph + 2 e⁻ (X = Ph)", "ωB97M-V": 9.68, "PBE0-D3(BJ)": 9.53, "r²SCAN-D4": 9.43, "B2GP-PLYP-D3(BJ)": 9.66}, {"member": "e⁻ + Mg(SiH3)2 → Mg(SiH3)⁺ + SiH3 + 2 e⁻ (X = SiH3, silyl)", "ωB97M-V": 8.93, "PBE0-D3(BJ)": 8.96, "r²SCAN-D4": 8.92, "B2GP-PLYP-D3(BJ)": 8.86, "CCSD(T)": 8.99}, {"member": "e⁻ + Mg(SiMe3)2 → Mg(SiMe3)⁺ + SiMe3 + 2 e⁻ (X = SiMe3, trimethylsilyl)", "ωB97M-V": 8.0, "PBE0-D3(BJ)": 7.96, "r²SCAN-D4": 7.92, "B2GP-PLYP-D3(BJ)": 7.96}, {"member": "e⁻ + MgF2 → MgF⁺ + F + 2 e⁻ (X = F)", "ωB97M-V": 13.76, "PBE0-D3(BJ)": 13.7, "r²SCAN-D4": 13.75, "B2GP-PLYP-D3(BJ)": 13.82, "CCSD(T)": 13.84}, {"member": "e⁻ + MgBr2 → MgBr⁺ + Br + 2 e⁻ (X = Br)", "ωB97M-V": 11.62, "PBE0-D3(BJ)": 11.71, "r²SCAN-D4": 11.78, "B2GP-PLYP-D3(BJ)": 11.68, "CCSD(T)": 11.71}, {"member": "e⁻ + MgI2 → MgI⁺ + I + 2 e⁻ (X = I)", "ωB97M-V": 10.72, "PBE0-D3(BJ)": 10.83, "r²SCAN-D4": 10.86, "B2GP-PLYP-D3(BJ)": 10.77, "CCSD(T)": 10.77}, {"member": "e⁻ + Mg(NCO)2 → Mg(NCO)⁺ + NCO + 2 e⁻ (X = NCO, isocyanato)", "ωB97M-V": 12.47, "PBE0-D3(BJ)": 12.48, "r²SCAN-D4": 12.4, "B2GP-PLYP-D3(BJ)": 12.64, "CCSD(T)": 12.58}, {"member": "e⁻ + Mg(NH2)2 → Mg(NH2)⁺ + NH2 + 2 e⁻ (X = NH2, amido)", "ωB97M-V": 10.66, "PBE0-D3(BJ)": 10.59, "r²SCAN-D4": 10.53, "B2GP-PLYP-D3(BJ)": 10.67, "CCSD(T)": 10.71}, {"member": "e⁻ + Mg(NHMe)2 → Mg(NHMe)⁺ + NHMe + 2 e⁻ (X = NHMe, methylamido)", "ωB97M-V": 10.14, "PBE0-D3(BJ)": 10.05, "r²SCAN-D4": 9.98, "B2GP-PLYP-D3(BJ)": 10.15, "CCSD(T)": 10.24}, {"member": "e⁻ + Mg(NMe2)2 → Mg(NMe2)⁺ + NMe2 + 2 e⁻ (X = NMe2, dimethylamido)", "note": "In ωB97M-V the form found of Mg(NMe2)⁺ lies 0.06 eV above Mg and NMe2⁺ (rearranged), so it's at best metastable, and a loose complex of those would be lower. The singlet of Mg(NMe2)⁺ lies too close to its triplet to be sure of its spin.", "ωB97M-V": 9.75, "PBE0-D3(BJ)": 9.41, "r²SCAN-D4": 9.27, "B2GP-PLYP-D3(BJ)": 9.71, "CCSD(T)": 9.95}, {"member": "e⁻ + Mg(NEtMe)2 → Mg(NEtMe)⁺ (rearranged) + NEtMe + 2 e⁻ (X = NEtMe, ethylmethylamido)", "note": "Mg(NEtMe)⁺ has 1 new Mg–C contact at a bonding distance (2.33 Å). So this value isn't comparable with an intact ion's.", "ωB97M-V": 9.57, "PBE0-D3(BJ)": 9.48, "r²SCAN-D4": 9.39, "B2GP-PLYP-D3(BJ)": 9.61}, {"member": "e⁻ + Mg(OH)2 → Mg(OH)⁺ + OH + 2 e⁻ (X = OH, hydroxo)", "ωB97M-V": 12.03, "PBE0-D3(BJ)": 11.95, "r²SCAN-D4": 11.95, "B2GP-PLYP-D3(BJ)": 12.09, "CCSD(T)": 12.13}, {"member": "e⁻ + Mg(OMe)2 → Mg(OMe)⁺ + OCH3 + 2 e⁻ (X = OMe, methoxo)", "ωB97M-V": 11.33, "PBE0-D3(BJ)": 11.24, "r²SCAN-D4": 11.2, "B2GP-PLYP-D3(BJ)": 11.43, "CCSD(T)": 11.49}, {"member": "e⁻ + Mg(OEt)2 → Mg(OEt)⁺ + OEt + 2 e⁻ (X = OEt, ethoxo)", "note": "OEt keeps 1 imaginary mode, of up to 64i cm⁻¹, which pushing the atoms that way didn't remove.", "ωB97M-V": 11.21, "PBE0-D3(BJ)": 11.07, "r²SCAN-D4": 11.06, "B2GP-PLYP-D3(BJ)": 11.33, "CCSD(T)": 11.44}, {"member": "e⁻ + Mg(OiPr)2 → Mg(OiPr)⁺ (rearranged) + OiPr + 2 e⁻ (X = OiPr, isopropoxo)", "note": "Mg(OiPr)⁺ has 1 new Mg–C contact at a bonding distance (2.31 Å). So this value isn't comparable with an intact ion's.", "ωB97M-V": 11.15, "PBE0-D3(BJ)": 10.99, "r²SCAN-D4": 10.96, "B2GP-PLYP-D3(BJ)": 11.28}, {"member": "e⁻ + Mg(SH)2 → Mg(SH)⁺ + SH + 2 e⁻ (X = SH, sulfanyl)", "ωB97M-V": 10.81, "PBE0-D3(BJ)": 10.81, "r²SCAN-D4": 10.82, "B2GP-PLYP-D3(BJ)": 10.77, "CCSD(T)": 10.85}, {"member": "e⁻ + Mg(SMe)2 → Mg(SMe)⁺ + SMe + 2 e⁻ (X = SMe, methanethiolato)", "ωB97M-V": 10.21, "PBE0-D3(BJ)": 10.16, "r²SCAN-D4": 10.16, "B2GP-PLYP-D3(BJ)": 10.17, "CCSD(T)": 10.28}, {"member": "e⁻ + Mg(O2CH)2 → Mg(O2CH)⁺ + O2CH + 2 e⁻ (X = O2CH, formato)", "ωB97M-V": 12.58, "PBE0-D3(BJ)": 12.44, "r²SCAN-D4": 12.31, "B2GP-PLYP-D3(BJ)": 12.76, "CCSD(T)": 12.74}, {"member": "e⁻ + Mg(OAc)2 → Mg(OAc)⁺ + OAc + 2 e⁻ (X = OAc, acetato)", "ωB97M-V": 12.3, "PBE0-D3(BJ)": 12.11, "r²SCAN-D4": 11.96, "B2GP-PLYP-D3(BJ)": 12.3, "CCSD(T)": 12.4}, {"member": "e⁻ + Mg(thd)2 → Mg(thd)⁺ + thd + 2 e⁻ (X = thd, 2,2,6,6-tetramethyl-3,5-heptanedionato)", "ωB97M-V": 11.34, "PBE0-D3(BJ)": 11.31, "r²SCAN-D4": 11.32, "B2GP-PLYP-D3(BJ)": 11.52}, {"member": "e⁻ + Mg(iPr-amd)2 → Mg(iPr-amd)⁺ + iPr-amd + 2 e⁻ (X = iPr-amd, N,N'-diisopropylacetamidinato)", "ωB97M-V": 10.23, "PBE0-D3(BJ)": 10.15, "r²SCAN-D4": 10.1, "B2GP-PLYP-D3(BJ)": 10.39}], "agreement": {"margin": 0.05, "all methods": {"on_each_member's_sign": {"agree": 31, "disagree": 0}, "on_each_pair's_order": {"agree": 440, "disagree": 8, "too_close_to_tell": 17}}, "PBE0-D3(BJ) against ωB97M-V": {"on_each_member's_sign": {"agree": 31, "disagree": 0}, "on_each_pair's_order": {"agree": 449, "disagree": 4, "too_close_to_tell": 12}, "mean_difference": -0.0832, "mean_absolute_difference_as_percent_of_the_mean_size": 1.0, "mean_absolute_difference_in_changes_between_members_as_percent_of_their_mean_size": 6.4}, "r²SCAN-D4 against ωB97M-V": {"on_each_member's_sign": {"agree": 31, "disagree": 0}, "on_each_pair's_order": {"agree": 446, "disagree": 6, "too_close_to_tell": 13}, "mean_difference": -0.131, "mean_absolute_difference_as_percent_of_the_mean_size": 1.5, "mean_absolute_difference_in_changes_between_members_as_percent_of_their_mean_size": 9.9}, "B2GP-PLYP-D3(BJ) against ωB97M-V": {"on_each_member's_sign": {"agree": 31, "disagree": 0}, "on_each_pair's_order": {"agree": 450, "disagree": 1, "too_close_to_tell": 14}, "mean_difference": 0.0213, "mean_absolute_difference_as_percent_of_the_mean_size": 0.8, "mean_absolute_difference_in_changes_between_members_as_percent_of_their_mean_size": 6.8}, "CCSD(T) against ωB97M-V": {"on_each_member's_sign": {"agree": 22, "disagree": 0}, "on_each_pair's_order": {"agree": 225, "disagree": 0, "too_close_to_tell": 6}, "mean_difference": 0.085, "mean_absolute_difference_as_percent_of_the_mean_size": 0.8, "mean_absolute_difference_in_changes_between_members_as_percent_of_their_mean_size": 4.3}}}, {"quantity": "the threshold at 0 K of dissociative attachment, with the electron on what remains, in eV", "methods_and_checks": ["A threshold is the least energy that an electron has to bring for the parts at rest, with no barrier or resonance calculated, and a negative one means that the step gives out energy. Single points in PySCF, in a triple-zeta basis with diffuse functions (quadruple zeta for CCSD(T)), on ωB97X-D3(BJ) structures, with a shared spin–orbit shift and, unless the value is vertical, zero-point energy. A member may never have been made. Each ion has the lowest form that any start reached. Other isomers weren't searched for, and may lie lower. Thresholds of attachment aren't checked against measurements."], "members": [{"member": "e⁻ + MgCp2 → MgCp⁻ + Cp (X = Cp)", "ωB97M-V": 2.48, "PBE0-D3(BJ)": 2.42, "r²SCAN-D4": 2.58, "B2GP-PLYP-D3(BJ)": 2.55, "CCSD(T)": 2.58}, {"member": "e⁻ + Mg(EtCp)2 → Mg(EtCp)⁻ + EtCp (X = EtCp, ethylcyclopentadienyl)", "ωB97M-V": 2.38, "PBE0-D3(BJ)": 2.32, "r²SCAN-D4": 2.37, "B2GP-PLYP-D3(BJ)": 2.47}, {"member": "e⁻ + Mg(allyl)2 → Mg(allyl)⁻ + allyl (X = allyl, allyl)", "ωB97M-V": 1.19, "PBE0-D3(BJ)": 1.09, "r²SCAN-D4": 1.18, "B2GP-PLYP-D3(BJ)": 1.2, "CCSD(T)": 1.19}, {"member": "e⁻ + MgH2 → MgH⁻ + H (X = H)", "ωB97M-V": 2.23, "PBE0-D3(BJ)": 2.0, "r²SCAN-D4": 2.13, "B2GP-PLYP-D3(BJ)": 2.16, "CCSD(T)": 2.12}, {"member": "e⁻ + MgMe2 → MgMe⁻ + CH3 (X = Me)", "ωB97M-V": 1.94, "PBE0-D3(BJ)": 1.75, "r²SCAN-D4": 1.7, "B2GP-PLYP-D3(BJ)": 1.85, "CCSD(T)": 1.81}, {"member": "e⁻ + MgEt2 → MgEt⁻ + C2H5 (X = Et)", "ωB97M-V": 1.54, "PBE0-D3(BJ)": 1.35, "r²SCAN-D4": 1.28, "B2GP-PLYP-D3(BJ)": 1.48, "CCSD(T)": 1.46}, {"member": "e⁻ + Mg(iPr)2 → Mg(iPr)⁻ + iPr (X = iPr, isopropyl)", "ωB97M-V": 1.2, "PBE0-D3(BJ)": 1.01, "r²SCAN-D4": 0.93, "B2GP-PLYP-D3(BJ)": 1.18, "CCSD(T)": 1.17}, {"member": "e⁻ + Mg(tBu)2 → Mg(tBu)⁻ + tBu (X = tBu, tert-butyl)", "ωB97M-V": 0.97, "PBE0-D3(BJ)": 0.77, "r²SCAN-D4": 0.68, "B2GP-PLYP-D3(BJ)": 0.99}, {"member": "e⁻ + Mg(CF3)2 → Mg(CF3)⁻ + CF3 (X = CF3, trifluoromethyl)", "ωB97M-V": 1.26, "PBE0-D3(BJ)": 1.04, "r²SCAN-D4": 1.04, "B2GP-PLYP-D3(BJ)": 1.18}, {"member": "e⁻ + Mg(vinyl)2 → Mg(vinyl)⁻ + C2H3 (X = vinyl, vinyl)", "ωB97M-V": 2.15, "PBE0-D3(BJ)": 1.96, "r²SCAN-D4": 1.91, "B2GP-PLYP-D3(BJ)": 2.14, "CCSD(T)": 2.07}, {"member": "e⁻ + MgPh2 → MgPh⁻ + Ph (X = Ph)", "ωB97M-V": 1.97, "PBE0-D3(BJ)": 1.79, "r²SCAN-D4": 1.73, "B2GP-PLYP-D3(BJ)": 2.03}, {"member": "e⁻ + Mg(SiH3)2 → Mg(SiH3)⁻ + SiH3 (X = SiH3, silyl)", "ωB97M-V": 1.27, "PBE0-D3(BJ)": 1.21, "r²SCAN-D4": 1.19, "B2GP-PLYP-D3(BJ)": 1.29, "CCSD(T)": 1.23}, {"member": "e⁻ + Mg(SiMe3)2 → Mg(SiMe3)⁻ + SiMe3 (X = SiMe3, trimethylsilyl)", "ωB97M-V": 1.41, "PBE0-D3(BJ)": 1.3, "r²SCAN-D4": 1.25, "B2GP-PLYP-D3(BJ)": 1.39}, {"member": "e⁻ + MgF2 → MgF⁻ + F (X = F)", "ωB97M-V": 4.58, "PBE0-D3(BJ)": 4.41, "r²SCAN-D4": 4.64, "B2GP-PLYP-D3(BJ)": 4.65, "CCSD(T)": 4.67}, {"member": "e⁻ + MgBr2 → MgBr⁻ + Br (X = Br)", "ωB97M-V": 2.39, "PBE0-D3(BJ)": 2.42, "r²SCAN-D4": 2.62, "B2GP-PLYP-D3(BJ)": 2.48, "CCSD(T)": 2.42}, {"member": "e⁻ + MgI2 → MgI⁻ + I (X = I)", "ωB97M-V": 1.55, "PBE0-D3(BJ)": 1.63, "r²SCAN-D4": 1.78, "B2GP-PLYP-D3(BJ)": 1.67, "CCSD(T)": 1.58}, {"member": "e⁻ + Mg(NCO)2 → Mg(NCO)⁻ + NCO (X = NCO, isocyanato)", "ωB97M-V": 3.1, "PBE0-D3(BJ)": 3.02, "r²SCAN-D4": 3.12, "B2GP-PLYP-D3(BJ)": 3.27, "CCSD(T)": 3.13}, {"member": "e⁻ + Mg(NH2)2 → Mg(NH2)⁻ + NH2 (X = NH2, amido)", "ωB97M-V": 2.6, "PBE0-D3(BJ)": 2.39, "r²SCAN-D4": 2.43, "B2GP-PLYP-D3(BJ)": 2.59, "CCSD(T)": 2.54}, {"member": "e⁻ + Mg(NHMe)2 → Mg(NHMe)⁻ + NHMe (X = NHMe, methylamido)", "ωB97M-V": 2.11, "PBE0-D3(BJ)": 1.91, "r²SCAN-D4": 1.91, "B2GP-PLYP-D3(BJ)": 2.15, "CCSD(T)": 2.12}, {"member": "e⁻ + Mg(NMe2)2 → Mg(NMe2)⁻ + NMe2 (X = NMe2, dimethylamido)", "ωB97M-V": 1.69, "PBE0-D3(BJ)": 1.49, "r²SCAN-D4": 1.48, "B2GP-PLYP-D3(BJ)": 1.76, "CCSD(T)": 1.75}, {"member": "e⁻ + Mg(NEtMe)2 → Mg(NEtMe)⁻ + NEtMe (X = NEtMe, ethylmethylamido)", "ωB97M-V": 1.87, "PBE0-D3(BJ)": 1.71, "r²SCAN-D4": 1.72, "B2GP-PLYP-D3(BJ)": 1.94}, {"member": "e⁻ + Mg(OH)2 → Mg(OH)⁻ + OH (X = OH, hydroxo)", "ωB97M-V": 3.51, "PBE0-D3(BJ)": 3.31, "r²SCAN-D4": 3.46, "B2GP-PLYP-D3(BJ)": 3.58, "CCSD(T)": 3.58}, {"member": "e⁻ + Mg(OMe)2 → Mg(OMe)⁻ + OCH3 (X = OMe, methoxo)", "ωB97M-V": 2.8, "PBE0-D3(BJ)": 2.58, "r²SCAN-D4": 2.67, "B2GP-PLYP-D3(BJ)": 2.95, "CCSD(T)": 2.95}, {"member": "e⁻ + Mg(OEt)2 → Mg(OEt)⁻ + OEt (X = OEt, ethoxo)", "note": "OEt keeps 1 imaginary mode, of up to 64i cm⁻¹, which pushing the atoms that way didn't remove.", "ωB97M-V": 2.74, "PBE0-D3(BJ)": 2.53, "r²SCAN-D4": 2.62, "B2GP-PLYP-D3(BJ)": 2.9, "CCSD(T)": 2.91}, {"member": "e⁻ + Mg(OiPr)2 → Mg(OiPr)⁻ + OiPr (X = OiPr, isopropoxo)", "ωB97M-V": 2.83, "PBE0-D3(BJ)": 2.62, "r²SCAN-D4": 2.7, "B2GP-PLYP-D3(BJ)": 2.97}, {"member": "e⁻ + Mg(SH)2 → Mg(SH)⁻ + SH (X = SH, sulfanyl)", "ωB97M-V": 2.15, "PBE0-D3(BJ)": 2.08, "r²SCAN-D4": 2.19, "B2GP-PLYP-D3(BJ)": 2.14, "CCSD(T)": 2.11}, {"member": "e⁻ + Mg(SMe)2 → Mg(SMe)⁻ + SMe (X = SMe, methanethiolato)", "ωB97M-V": 1.81, "PBE0-D3(BJ)": 1.73, "r²SCAN-D4": 1.81, "B2GP-PLYP-D3(BJ)": 1.83, "CCSD(T)": 1.79}, {"member": "e⁻ + Mg(O2CH)2 → Mg(O2CH)⁻ + O2CH (X = O2CH, formato)", "ωB97M-V": 4.62, "PBE0-D3(BJ)": 4.37, "r²SCAN-D4": 4.39, "B2GP-PLYP-D3(BJ)": 4.8, "CCSD(T)": 4.76}, {"member": "e⁻ + Mg(OAc)2 → Mg(OAc)⁻ + OAc (X = OAc, acetato)", "ωB97M-V": 4.68, "PBE0-D3(BJ)": 4.39, "r²SCAN-D4": 4.38, "B2GP-PLYP-D3(BJ)": 4.68, "CCSD(T)": 4.73}, {"member": "e⁻ + Mg(thd)2 → Mg(thd)⁻ + thd (X = thd, 2,2,6,6-tetramethyl-3,5-heptanedionato)", "ωB97M-V": 4.87, "PBE0-D3(BJ)": 4.78, "r²SCAN-D4": 4.86, "B2GP-PLYP-D3(BJ)": 5.1}, {"member": "e⁻ + Mg(iPr-amd)2 → Mg(iPr-amd)⁻ + iPr-amd (X = iPr-amd, N,N'-diisopropylacetamidinato)", "ωB97M-V": 4.1, "PBE0-D3(BJ)": 3.97, "r²SCAN-D4": 3.94, "B2GP-PLYP-D3(BJ)": 4.33}], "agreement": {"margin": 0.05, "all methods": {"on_each_member's_sign": {"agree": 31, "disagree": 0}, "on_each_pair's_order": {"agree": 428, "disagree": 14, "too_close_to_tell": 23}}, "PBE0-D3(BJ) against ωB97M-V": {"on_each_member's_sign": {"agree": 31, "disagree": 0}, "on_each_pair's_order": {"agree": 440, "disagree": 2, "too_close_to_tell": 23}, "mean_difference": -0.15, "mean_absolute_difference_as_percent_of_the_mean_size": 6.4, "mean_absolute_difference_in_changes_between_members_as_percent_of_their_mean_size": 7.3}, "r²SCAN-D4 against ωB97M-V": {"on_each_member's_sign": {"agree": 31, "disagree": 0}, "on_each_pair's_order": {"agree": 432, "disagree": 11, "too_close_to_tell": 22}, "mean_difference": -0.106, "mean_absolute_difference_as_percent_of_the_mean_size": 6.1, "mean_absolute_difference_in_changes_between_members_as_percent_of_their_mean_size": 13.0}, "B2GP-PLYP-D3(BJ) against ωB97M-V": {"on_each_member's_sign": {"agree": 31, "disagree": 0}, "on_each_pair's_order": {"agree": 444, "disagree": 2, "too_close_to_tell": 19}, "mean_difference": 0.0552, "mean_absolute_difference_as_percent_of_the_mean_size": 3.2, "mean_absolute_difference_in_changes_between_members_as_percent_of_their_mean_size": 8.0}, "CCSD(T) against ωB97M-V": {"on_each_member's_sign": {"agree": 22, "disagree": 0}, "on_each_pair's_order": {"agree": 216, "disagree": 0, "too_close_to_tell": 15}, "mean_difference": 0.0155, "mean_absolute_difference_as_percent_of_the_mean_size": 2.8, "mean_absolute_difference_in_changes_between_members_as_percent_of_their_mean_size": 8.3}}}]}